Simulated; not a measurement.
{"formula": "AgSbO3", "space_group": "Fd-3m", "property": "vacancy", "of": {"defect": "Sb vacancy", "charge": 0}, "method": {"name": "r²SCAN supercell, relaxed in a fixed cell", "program": "dft", "known_error": "In 25 pure metals the vacancy's energy was 0.3 eV from the measured one on average and up to 1.1 eV off, and five vacancies other than O's in compounds with a gap were 0.2 to 1.1 eV too low; no alloy or metallic compound was checked, and of magnetic compounds only two oxides, whose O vacancies were 0.3 and 0.9 eV too high."}, "notes": ["Only the neutral defect was calculated, though in a crystal with a gap a charged one may cost less.", "The values leave out spin–orbit coupling.", "The remaining notes are on the crystal's structure and ground state.", "r²SCAN puts Cu's and Ag's filled d levels too high, so such a compound's gap is typically 0.8 to 1.5 eV too narrow, and can close.", "With spin–orbit coupling a gap in r²SCAN is usually too narrow, so it needn't be nearer the real one than the gap without."], "caution": "Some of these results are doubtful; see the notes after them.", "values": {"formation_energy_with_its_atom_put_in_its_element_eV": null, "element_as": null, "change_of_net_moment_muB": null}, "structure": {"origin_choice": 2, "cell": {"a": 10.285}, "sites": [["Ag", "16c", 0, 0, 0], ["Sb", "16d", 0.5, 0.5, 0.5], ["O", "48f", 0.4257, 0.125, 0.125]], "relaxed_in": "r²SCAN", "starting_structure": "a measured one from the Crystallography Open Database"}, "ground_state": {"method": "r²SCAN", "program": "dft", "energy_above_hull_meV_per_atom": 0, "magnetic_order": "none"}, "notes_on_the_results": {"notes": ["Those differ slightly, which adds to the error of any difference between the runs, and can by itself fail a check.", "Its energy isn't settled. Of the 43 atoms over 5.1 Å away, it moves 3 by more than the 0.5 Å that is allowed. The largest such move is Ag's 0.61 Å, so the supercell may be too small for it, or the crystal unstable. The crystal itself has a lower form, into which the defect lets it relax. With the atom put back, the supercell of 80 atoms relaxes to 4 meV per atom under the crystal, or 0.29 eV in all. There Ag has moved furthest, by 0.34 Å, and to within 0.1 Å the space group is F-43m. In a supercell of 80 atoms that repeats every 10.3 Å, the calculation gave 10.70 eV for the vacancy, against rhombohedral Sb (space group R-3m). The vacancy is set against the supercell relaxed without it, which lies 0.29 eV under the undistorted crystal. The cell's net moment changed by 1.00 μB. A lone vacancy's energy in this crystal may be very different, so nothing here counts as a value. A learned potential (PET-OMat) finds the crystal itself ready to distort, as DFT does, so DFT started from the undistorted crystal. There was no general search for other minima, and one may be lower. Six further starting structures for DFT had a new bond or two between the vacancy's anions, or one anion moved into the empty site. One of the first kind gave the lowest form. Its lead over the other forms may include the crystal's own gain."]}, "run_times": {"this_property": ["The learned potential PET-OMat, relaxations of a supercell with a vacancy (79 atoms, 1 defect position): 2.6 min on 16 vCPUs (AMD EPYC).", "r²SCAN relaxation in a fixed cell, 15 runs (3×3×3 k-mesh): from 42 s (79 atoms, 9 steps) to 7.5 min (79 atoms, spin-polarised, 10 steps) on 16 vCPUs (AMD EPYC), summing to 47 min.", "r²SCAN single point, 18 runs: from 43 s (79 atoms, 3×3×3 k-mesh, spin-polarised) to 7.1 min (79 atoms, 54 k-points, spin-polarised) on 16 vCPUs (AMD EPYC), summing to 37 min.", "r²SCAN single point (20 atoms, 108 k-points): 8 s on 4 vCPUs (AMD EPYC).", "r²SCAN single point, 3 runs (79 atoms, 3×3×3 k-mesh, spin-polarised): 13 to 17 min each on 16 vCPUs (AMD EPYC), summing to 42 min.", "Together these used 34 vCPU-hours.", "Its runs, timed or not, include those on the perfect crystal, but not any shared ones behind its element's energy."]}}